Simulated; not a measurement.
{"subject": "Diffusion of Ir along the Σ3 (112)[1-10] symmetric tilt boundary of Cu (fcc)", "series": ["Solutes and the host's own atoms diffusing along the Σ3 (112)[1-10] symmetric tilt boundary of Cu (fcc), in which the moving element changes", "Diffusion of Ir along grain boundaries of Cu (fcc), in which the boundary changes", "Diffusion of Ir along the Σ3 (112)[1-10] symmetric tilt boundary of metals, in which the host changes"], "method": "Plane-wave PAW r²SCAN, at a cutoff of 570 eV, with no spin–orbit coupling, zero-point energy, tunnelling or entropy. The periodic cell has 232 sites and one defect, 8.0 Å from its images. Its size is fixed, as are the atoms at its second boundary, 21.3 Å away. The perfect crystal's cell has 108 sites, and meshes that are about as dense. A learned potential proposed the defect's forms and the hops between them, some of several atoms at once, within about 4.5 Å of the boundary. An optimiser of ours then relaxed on r²SCAN's forces the forms that might be lowest, and the forms and saddles of the lowest routes, aiming at 0.03 eV/Å, on 6 k-points and with a Gaussian smearing of 0.25 eV. Those runs had no spin. It passed by those of the host's hops that the potential, corrected by the case's DFT results, put about 0.3 eV or more under their route's top. Hops in which atoms pass from site to site in a ring round the cell were left out. Each relaxed hop was traced from end to end, in steps that move no atom by more than about 1 Å, so a short one may have no points but its ends and its top. No frequencies were calculated. Each energy is a single point on 21 k-points, with a search for lower electronic states, extrapolated from a smearing of 0.15 eV. There the program solves a few k-points and interpolates to the rest, and the search's trials take a coarser mesh. The other methods are such single points on r²SCAN's deciding structures, on 21 k-points, scaled to their own volume of Cu: PBEsol (360 eV, lengths × 0.9964) and RPBE (360 eV, lengths × 1.0269). Lengths, charges and moments are r²SCAN's. A route is a chain of hops that carries Ir on without end, at least partly along the named direction, and its migration barrier is its highest point over that defect's lowest form. A guest and its vacancy or extra atom travel together, within about half the cell's width, so routes on which they part are left out. Each activation energy counts from the lowest state in its own cell, so where the boundary binds the mover it can have a higher one than the crystal and still carry more. An activation energy adds the cost of forming that defect from the lowest state of Ir in the same cell, with the host's atoms taken from or given to the perfect crystal.", "known_errors": "In random cases without a gap, a second search, twice as hard and on another potential, changed the easiest direction's value by 0.03 eV on average (2% of the mean value), and by over 0.1 eV in 4 of 32, and the other direction's by 0.02 eV on average (1% of the mean value), and by over 0.1 eV in 3 of 32. In tests, mostly of metals' grain boundaries, a new search in a cell of about twice the area changed the easiest direction's value by 0.15 eV on average (8% of the mean value), and by over 0.1 eV in 7 of 12, and the other direction's by 0.13 eV on average (6% of the mean value), and by over 0.1 eV in 3 of 11. One ordered boundary or interface at 0 K isn't a real one, which is more disordered and has many routes.", "lab_check": "This sort missed its lab check, of activation energies in metals. Differences between guests in one metal were off by 0.41 eV, or 148% of their measured size. Differences between metals' self-diffusion were off by 0.50 eV, or 54% of their measured size. Most guests' measurements are of the triple product, which includes segregation, and were compared with the route's top over the guest in the perfect crystal. The median of three of our higher-energy boundaries stood for a polycrystal. Each was taken in its easiest direction, though a real polycrystal needs the harder ones too.", "clean_boundary": {"method": "r²SCAN", "crystal": "fcc", "sigma": 3, "disorientation_deg": 60.0, "energy_J_m2": 0.657, "excess_volume_A": 0.1, "work_of_separation_J_m2": 2.94, "roomiest_hole_radius_A": 1.91, "roomiest_hole_radius_in_the_bulk_A": 1.79, "repeat_in_coincidence_cells": 1, "found_by": "A search of 1,000 trials on interatomic potentials, ranked by the learned PET-MAD, varied the grains' slide, the boundary's number of atoms and its repeat, at the crystal's composition. r²SCAN relaxed the lowest candidates, and this is the lowest of those that ended soundly, or the simplest that ties with it."}, "doubts": ["Some of these results are doubtful; see the notes after them."], "in_the_perfect_crystal": [{"defect": "Ir on a site", "searched": {"PET-MAD": {"starts": 5, "forms": 1}, "r²SCAN": {"forms": 1}}, "forms": [{"form": "A", "Ir": {"neighbours_A": {"Cu": [2.56, 2.56, 2.56, 2.56, 2.56, 2.56, 2.56, 2.56, 2.56, 2.56, 2.56, 2.56]}, "next_atom_beyond_those_A": 3.58, "Voronoi_volume_A3": 11.9, "from_the_nearest_Cu_site_A": 0.0, "Bader_charge_e": -0.68}, "over_the_lowest_form_eV": {"r²SCAN": 0.0}}], "lowest_form_over_the_lowest_state_of_Ir_here_eV": {"r²SCAN": 0.0, "PBEsol": 0.0, "RPBE": 0.0}}, {"defect": "Ir in place of Cu, with one Cu vacancy", "searched": {"PET-MAD": {"starts": 20, "forms": 6, "paths": 9}, "r²SCAN": {"forms": 6, "paths": 1}}, "forms": [{"form": "A", "Ir": {"neighbours_A": {"Cu": [2.55, 2.55, 2.55, 2.55, 2.56, 2.56, 2.56, 2.56, 2.56, 2.57, 2.57, 2.57]}, "next_atom_beyond_those_A": 3.58, "Voronoi_volume_A3": 11.8, "from_the_nearest_Cu_site_A": 0.01, "Bader_charge_e": -0.69}, "emptiest_Cu_site_before_it_was_emptied": {"neighbours_A": {"Cu": [2.53, 2.53, 2.53, 2.53, 2.53, 2.53, 2.53, 2.53, 2.53, 2.53, 2.53, 2.53]}, "next_atom_beyond_those_A": 3.58, "Voronoi_volume_A3": 11.4}, "nearest_atom_to_that_site_now_A": 2.49, "Ir_to_that_A": 3.56, "over_the_lowest_form_eV": {"r²SCAN": 0.0}}, {"form": "B", "Ir": {"neighbours_A": {"Cu": [2.56, 2.56, 2.56, 2.56, 2.56, 2.56, 2.56, 2.56, 2.57, 2.57, 2.57, 2.57]}, "next_atom_beyond_those_A": 3.58, "Voronoi_volume_A3": 11.9, "from_the_nearest_Cu_site_A": 0.01, "Bader_charge_e": -0.68}, "emptiest_Cu_site_before_it_was_emptied": {"neighbours_A": {"Cu": [2.53, 2.53, 2.53, 2.53, 2.53, 2.53, 2.53, 2.53, 2.53, 2.53, 2.53, 2.53]}, "next_atom_beyond_those_A": 3.58, "Voronoi_volume_A3": 11.4}, "nearest_atom_to_that_site_now_A": 2.48, "Ir_to_that_A": 6.68, "over_the_lowest_form_eV": {"r²SCAN": 0.03}}, {"form": "C", "Ir": {"neighbours_A": {"Cu": [2.55, 2.55, 2.56, 2.56, 2.56, 2.56, 2.56, 2.56, 2.56, 2.56, 2.57, 2.57]}, "next_atom_beyond_those_A": 3.57, "Voronoi_volume_A3": 11.9, "from_the_nearest_Cu_site_A": 0.01, "Bader_charge_e": -0.68}, "emptiest_Cu_site_before_it_was_emptied": {"neighbours_A": {"Cu": [2.53, 2.53, 2.53, 2.53, 2.53, 2.53, 2.53, 2.53, 2.53, 2.53, 2.53, 2.53]}, "next_atom_beyond_those_A": 3.58, "Voronoi_volume_A3": 11.4}, "nearest_atom_to_that_site_now_A": 2.49, "Ir_to_that_A": 5.65, "over_the_lowest_form_eV": {"r²SCAN": 0.07}}, {"form": "D", "Ir": {"neighbours_A": {"Cu": [2.52, 2.53, 2.53, 2.53, 2.55, 2.55, 2.57, 2.57, 2.58, 2.58, 2.58]}, "next_atom_beyond_those_A": 3.52, "Voronoi_volume_A3": 12.7, "from_the_nearest_Cu_site_A": 0.05, "Bader_charge_e": -0.65}, "emptiest_Cu_site_before_it_was_emptied": {"neighbours_A": {"Cu": [2.53, 2.53, 2.53, 2.53, 2.53, 2.53, 2.53, 2.53, 2.53, 2.53, 2.53, 2.53]}, "next_atom_beyond_those_A": 3.58, "Voronoi_volume_A3": 11.4}, "nearest_atom_to_that_site_now_A": 2.48, "Ir_to_that_A": 2.48, "over_the_lowest_form_eV": {"r²SCAN": 0.12}}], "lowest_form_over_the_lowest_state_of_Ir_here_eV": {"r²SCAN": 1.1, "PBEsol": 1.21, "RPBE": 0.95}, "main_hops": [{"hop": 1, "between_forms": ["D", "D"], "atoms_that_move_A": [["Ir", 2.44]], "Ir_at_the_top": {"neighbours_A": {"Cu": [2.41, 2.42, 2.42, 2.42, 2.71, 2.71, 2.71, 2.71]}, "next_atom_beyond_those_A": 3.29, "Voronoi_volume_A3": 14.8, "Bader_charge_e": -0.54}, "top_over_its_two_ends_eV": {"r²SCAN": [1.42, 1.42]}, "top_over_the_lowest_form_eV": {"r²SCAN": 1.53}}], "lowest_route_in_any_direction": {"hops_in_a_repeat": 4, "repeat_A": 2.53, "highest_hop": 1, "migration_barrier_eV": {"r²SCAN": 1.53, "PBEsol": 1.52, "RPBE": 1.41}}}, {"defect": "Ir as an interstitial, or on a site beside an interstitial Cu atom", "not_calculated": "The learned potential put this defect's forms, and any routes that it found, over 1 eV above another's."}], "at_the_boundary": [{"defect": "Ir on a site", "searched": {"PET-MAD": {"starts": 28, "forms": 12}, "r²SCAN": {"forms": 4}}, "forms": [{"form": "A", "Ir": {"height_A": 1.56, "neighbours_A": {"Cu": [2.55, 2.55, 2.56, 2.56, 2.59, 2.59, 2.61, 2.61, 2.64, 2.64, 2.67, 2.76, 2.76]}, "next_atom_beyond_those_A": 3.61, "Voronoi_volume_A3": 12.4, "from_the_nearest_Cu_site_A": 0.01, "Bader_charge_e": -0.67}, "over_the_lowest_form_eV": {"r²SCAN": 0.0}}, {"form": "B", "Ir": {"height_A": 3.22, "neighbours_A": {"Cu": [2.5, 2.51, 2.53, 2.56, 2.56, 2.57, 2.58, 2.67, 2.67, 2.71, 2.71, 2.8, 2.87]}, "next_atom_beyond_those_A": 3.53, "Voronoi_volume_A3": 12.4, "from_the_nearest_Cu_site_A": 0.03, "Bader_charge_e": -0.64}, "over_the_lowest_form_eV": {"r²SCAN": 0.03}}], "lowest_form_over_the_lowest_state_of_Ir_here_eV": {"r²SCAN": 0.0, "PBEsol": 0.0, "RPBE": 0.0}}, {"defect": "Ir in place of Cu, with one Cu vacancy", "searched": {"PET-MAD": {"starts": 272, "forms": 259, "paths": 299}, "r²SCAN": {"forms": 30, "paths": 17, "further_tops_looked_at": 1}}, "forms": [{"form": "A", "Ir": {"height_A": 3.2, "neighbours_A": {"Cu": [2.5, 2.51, 2.54, 2.56, 2.57, 2.58, 2.59, 2.66, 2.67, 2.69, 2.7, 2.82, 2.83]}, "next_atom_beyond_those_A": 3.5, "Voronoi_volume_A3": 12.4, "from_the_nearest_Cu_site_A": 0.06, "Bader_charge_e": -0.64}, "emptiest_Cu_site_before_it_was_emptied": {"height_A": 2.96, "neighbours_A": {"Cu": [2.42, 2.42, 2.43, 2.43, 2.46, 2.46, 2.48, 2.5, 2.5, 2.53, 2.53]}, "next_atom_beyond_those_A": 3.19, "Voronoi_volume_A3": 11.0}, "nearest_atom_to_that_site_now_A": 2.3, "Ir_to_that_A": 4.31, "over_the_lowest_form_eV": {"r²SCAN": 0.0}}, {"form": "B", "Ir": {"height_A": 1.51, "neighbours_A": {"Cu": [2.52, 2.53, 2.55, 2.56, 2.56, 2.56, 2.62, 2.63, 2.66, 2.66, 2.67, 2.8, 2.8]}, "next_atom_beyond_those_A": 3.67, "Voronoi_volume_A3": 12.3, "from_the_nearest_Cu_site_A": 0.1, "Bader_charge_e": -0.69}, "emptiest_Cu_site_before_it_was_emptied": {"height_A": 0.92, "neighbours_A": {"Cu": [2.42, 2.42, 2.45, 2.45, 2.45, 2.45, 2.49, 2.49, 2.52, 2.53, 2.53, 2.93]}, "next_atom_beyond_those_A": 3.57, "Voronoi_volume_A3": 11.0}, "nearest_atom_to_that_site_now_A": 2.27, "Ir_to_that_A": 3.51, "over_the_lowest_form_eV": {"r²SCAN": 0.02}}, {"form": "C", "Ir": {"height_A": 1.51, "neighbours_A": {"Cu": [2.55, 2.55, 2.56, 2.56, 2.6, 2.6, 2.61, 2.61, 2.65, 2.65, 2.69, 2.75, 2.75]}, "next_atom_beyond_those_A": 3.57, "Voronoi_volume_A3": 12.4, "from_the_nearest_Cu_site_A": 0.09, "Bader_charge_e": -0.67}, "emptiest_Cu_site_before_it_was_emptied": {"height_A": 0.92, "neighbours_A": {"Cu": [2.42, 2.42, 2.45, 2.45, 2.45, 2.45, 2.49, 2.49, 2.52, 2.53, 2.53, 2.93]}, "next_atom_beyond_those_A": 3.57, "Voronoi_volume_A3": 11.0}, "nearest_atom_to_that_site_now_A": 2.26, "Ir_to_that_A": 4.38, "over_the_lowest_form_eV": {"r²SCAN": 0.03}}, {"form": "D", "Ir": {"height_A": 1.01, "neighbours_A": {"Cu": [2.46, 2.49, 2.52, 2.53, 2.54, 2.54, 2.55, 2.58, 2.59, 2.61]}, "next_atom_beyond_those_A": 3.39, "Voronoi_volume_A3": 13.2, "from_the_nearest_Cu_site_A": 0.16, "Bader_charge_e": -0.63}, "emptiest_Cu_site_before_it_was_emptied": {"height_A": 0.92, "neighbours_A": {"Cu": [2.42, 2.42, 2.45, 2.45, 2.45, 2.45, 2.49, 2.49, 2.52, 2.53, 2.53, 2.93]}, "next_atom_beyond_those_A": 3.57, "Voronoi_volume_A3": 11.0}, "nearest_atom_to_that_site_now_A": 2.23, "Ir_to_that_A": 2.3, "over_the_lowest_form_eV": {"r²SCAN": 0.31}}, {"form": "E", "Ir": {"height_A": 0.13, "neighbours_A": {"Cu": [2.48, 2.53, 2.53, 2.53, 2.56, 2.56, 2.56, 2.56, 2.58, 2.58, 2.59]}, "next_atom_beyond_those_A": 3.47, "Voronoi_volume_A3": 12.3, "from_the_nearest_Cu_site_A": 0.05, "Bader_charge_e": -0.65}, "emptiest_Cu_site_before_it_was_emptied": {"height_A": 2.53, "neighbours_A": {"Cu": [2.41, 2.46, 2.48, 2.5, 2.5, 2.53, 2.53, 2.53, 2.53, 2.58, 2.58]}, "next_atom_beyond_those_A": 3.49, "Voronoi_volume_A3": 11.7}, "nearest_atom_to_that_site_now_A": 2.22, "Ir_to_that_A": 5.61, "over_the_lowest_form_eV": {"r²SCAN": 0.47}}, {"form": "F", "Ir": {"height_A": 0.32, "neighbours_A": {"Cu": [2.47, 2.5, 2.52, 2.53, 2.54, 2.56, 2.56, 2.59, 2.6, 2.62, 2.62]}, "next_atom_beyond_those_A": 3.47, "Voronoi_volume_A3": 12.4, "from_the_nearest_Cu_site_A": 1.33, "Bader_charge_e": -0.63}, "emptiest_Cu_site_before_it_was_emptied": {"height_A": 0.14, "neighbours_A": {"Cu": [2.41, 2.44, 2.49, 2.49, 2.53, 2.53, 2.54, 2.54, 2.55, 2.55, 2.56]}, "next_atom_beyond_those_A": 3.46, "Voronoi_volume_A3": 11.7}, "nearest_atom_to_that_site_now_A": 1.33, "Ir_to_that_A": 1.33, "host_atoms_well_off_their_sites": 2, "over_the_lowest_form_eV": {"r²SCAN": 0.49}}, {"form": "G", "Ir": {"height_A": 0.13, "neighbours_A": {"Cu": [2.48, 2.53, 2.54, 2.54, 2.55, 2.56, 2.58, 2.58, 2.58, 2.59, 2.59]}, "next_atom_beyond_those_A": 3.45, "Voronoi_volume_A3": 12.4, "from_the_nearest_Cu_site_A": 0.01, "Bader_charge_e": -0.63}, "emptiest_Cu_site_before_it_was_emptied": {"height_A": 0.14, "neighbours_A": {"Cu": [2.41, 2.44, 2.49, 2.49, 2.53, 2.53, 2.54, 2.54, 2.55, 2.55, 2.56]}, "next_atom_beyond_those_A": 3.46, "Voronoi_volume_A3": 11.7}, "nearest_atom_to_that_site_now_A": 2.24, "Ir_to_that_A": 5.06, "over_the_lowest_form_eV": {"r²SCAN": 0.49}}, {"form": "H", "Ir": {"height_A": 0.87, "neighbours_A": {"Cu": [2.48, 2.48, 2.49, 2.49, 2.5, 2.5, 2.5, 2.53, 2.57, 2.59, 2.87]}, "next_atom_beyond_those_A": 3.53, "Voronoi_volume_A3": 12.6, "from_the_nearest_Cu_site_A": 0.1, "Bader_charge_e": -0.65}, "emptiest_Cu_site_before_it_was_emptied": {"height_A": 1.11, "neighbours_A": {"Cu": [2.45, 2.45, 2.47, 2.47, 2.48, 2.51, 2.51, 2.53, 2.53, 2.56, 2.56]}, "next_atom_beyond_those_A": 3.45, "Voronoi_volume_A3": 11.6}, "nearest_atom_to_that_site_now_A": 2.37, "Ir_to_that_A": 2.37, "over_the_lowest_form_eV": {"r²SCAN": 0.55}}], "lowest_form_over_the_lowest_state_of_Ir_here_eV": {"r²SCAN": 0.78, "PBEsol": 0.85, "RPBE": 0.69}, "main_hops": [{"hop": 1, "between_forms": ["E", "one that isn't listed"], "atoms_that_move_A": [["Cu", 2.42]], "Cu_at_the_top": {"height_A": 2.38, "neighbours_A": {"Cu": [2.39, 2.4, 2.41, 2.41, 2.49, 2.54, 2.64, 2.78, 2.84]}, "next_atom_beyond_those_A": 3.09, "Voronoi_volume_A3": 13.7, "Bader_charge_e": 0.05}, "top_over_the_lowest_form_eV": {"r²SCAN": 0.61}}, {"hop": 2, "between_forms": ["G", "F"], "atoms_that_move_A": [["Cu", 1.35], ["Ir", 1.33], ["Cu", 1.31]], "Ir_at_the_top": {"height_A": 0.22, "neighbours_A": {"Cu": [2.47, 2.48, 2.49, 2.51, 2.52, 2.52, 2.73, 2.75, 2.77, 2.84, 2.88, 2.95, 3.01, 3.06]}, "next_atom_beyond_those_A": 3.63, "Voronoi_volume_A3": 12.8, "Bader_charge_e": -0.63}, "top_over_its_two_ends_eV": {"r²SCAN": [0.19, 0.19]}, "top_over_the_lowest_form_eV": {"r²SCAN": 0.68}}, {"hop": 3, "between_forms": ["E", "G"], "atoms_that_move_A": [["Cu", 2.05]], "Cu_at_the_top": {"height_A": 1.44, "neighbours_A": {"Cu": [2.38, 2.49, 2.49, 2.65, 2.65, 2.81, 2.82, 2.87, 2.87, 2.96, 2.96]}, "next_atom_beyond_those_A": 3.07, "Voronoi_volume_A3": 14.8, "Bader_charge_e": 0.14}, "top_over_its_two_ends_eV": {"r²SCAN": [0.22, 0.19]}, "top_over_the_lowest_form_eV": {"r²SCAN": 0.69}}, {"hop": 4, "between_forms": ["one that isn't listed", "one that isn't listed"], "atoms_that_move_A": [["Ir", 2.27]], "Ir_at_the_top": {"height_A": 0.11, "neighbours_A": {"Cu": [2.47, 2.47, 2.47, 2.47, 2.65, 2.66, 2.74, 2.8, 2.8, 2.84]}, "next_atom_beyond_those_A": 3.23, "Voronoi_volume_A3": 14.6, "Bader_charge_e": -0.58}, "top_over_the_lowest_form_eV": {"r²SCAN": 1.04}}, {"hop": 5, "between_forms": ["one that isn't listed", "one that isn't listed"], "atoms_that_move_A": [["Ir", 2.02]], "Ir_at_the_top": {"height_A": 1.1, "neighbours_A": {"Cu": [2.42, 2.5, 2.51, 2.51, 2.54, 2.65, 2.67, 2.71]}, "next_atom_beyond_those_A": 3.01, "Voronoi_volume_A3": 14.7, "Bader_charge_e": -0.54}, "top_over_the_lowest_form_eV": {"r²SCAN": 1.1}}, {"hop": 6, "between_forms": ["H", "D"], "atoms_that_move_A": [["Ir", 2.22]], "Ir_at_the_top": {"height_A": 0.11, "neighbours_A": {"Cu": [2.37, 2.45, 2.47, 2.48, 2.57, 2.63, 2.7, 2.84]}, "next_atom_beyond_those_A": 3.02, "Voronoi_volume_A3": 14.2, "Bader_charge_e": -0.58}, "top_over_its_two_ends_eV": {"r²SCAN": [0.56, 0.8]}, "top_over_the_lowest_form_eV": {"r²SCAN": 1.11}}], "lowest_route_along_[1-10]": {"hops_in_a_repeat": 8, "repeat_A": {"[1-10]": 2.53, "[11-1]": 0.0}, "highest_hop": 3, "migration_barrier_eV": {"r²SCAN": 0.69, "PBEsol": 0.71, "RPBE": 0.61}}, "lowest_route_along_[11-1]": {"hops_in_a_repeat": 22, "repeat_A": {"[1-10]": 0.0, "[11-1]": 6.19}, "highest_hop": 6, "migration_barrier_eV": {"r²SCAN": 1.11, "PBEsol": 1.12, "RPBE": 1.0}}}, {"defect": "Ir as an interstitial, or on a site beside an interstitial Cu atom", "searched": {"PET-MAD": {"starts": 193, "forms": 81, "paths": 1040}, "r²SCAN": {"forms": 22, "paths": 8, "further_tops_looked_at": 31}}, "forms": [{"form": "A", "Ir": {"height_A": 1.67, "neighbours_A": {"Cu": [2.56, 2.57, 2.58, 2.59, 2.63, 2.63, 2.64, 2.64, 2.65, 2.65, 2.66, 2.68, 2.91]}, "next_atom_beyond_those_A": 3.62, "Voronoi_volume_A3": 12.8, "from_the_nearest_Cu_site_A": 0.14, "Bader_charge_e": -0.63}, "Cu_atom_farthest_off_a_site": {"height_A": 0.09, "neighbours_A": {"Cu": [2.21, 2.21, 2.31, 2.36, 2.39, 2.48, 2.49, 2.5, 2.76], "Ir": [2.66]}, "next_atom_beyond_those_A": 3.35, "Voronoi_volume_A3": 10.8, "from_the_nearest_Cu_site_A": 1.31}, "Ir_to_that_A": 2.66, "host_atoms_well_off_their_sites": 2, "over_the_lowest_form_eV": {"r²SCAN": 0.0}}, {"form": "B", "Ir": {"height_A": 0.18, "neighbours_A": {"Cu": [2.55, 2.56, 2.56, 2.56, 2.57, 2.6, 2.62, 2.62, 2.63, 2.66, 2.71, 2.73]}, "next_atom_beyond_those_A": 3.47, "Voronoi_volume_A3": 13.0, "from_the_nearest_Cu_site_A": 0.25, "Bader_charge_e": -0.61}, "Cu_atom_farthest_off_a_site": {"height_A": 0.12, "neighbours_A": {"Cu": [2.21, 2.22, 2.34, 2.35, 2.36, 2.46, 2.51, 2.6, 2.85], "Ir": [2.55]}, "next_atom_beyond_those_A": 3.24, "Voronoi_volume_A3": 10.8, "from_the_nearest_Cu_site_A": 1.3}, "Ir_to_that_A": 2.55, "host_atoms_well_off_their_sites": 2, "over_the_lowest_form_eV": {"r²SCAN": 0.07}}, {"form": "C", "Ir": {"height_A": 0.88, "neighbours_A": {"Cu": [2.51, 2.51, 2.53, 2.54, 2.56, 2.59, 2.59, 2.61, 2.81, 2.85, 2.93, 3.0, 3.07]}, "next_atom_beyond_those_A": 3.41, "Voronoi_volume_A3": 13.3, "from_the_nearest_Cu_site_A": 0.09, "Bader_charge_e": -0.59}, "Cu_atom_farthest_off_a_site": {"height_A": 0.1, "neighbours_A": {"Cu": [2.2, 2.22, 2.3, 2.35, 2.38, 2.45, 2.46, 2.49, 2.69, 2.78]}, "next_atom_beyond_those_A": 3.34, "Voronoi_volume_A3": 10.7, "from_the_nearest_Cu_site_A": 1.38}, "Ir_to_that_A": 3.69, "host_atoms_well_off_their_sites": 2, "over_the_lowest_form_eV": {"r²SCAN": 0.08}}, {"form": "D", "Ir": {"height_A": 3.05, "neighbours_A": {"Cu": [2.51, 2.51, 2.53, 2.54, 2.56, 2.59, 2.6, 2.6, 2.81, 2.85, 2.92, 3.0, 3.07]}, "next_atom_beyond_those_A": 3.42, "Voronoi_volume_A3": 13.3, "from_the_nearest_Cu_site_A": 0.28, "Bader_charge_e": -0.59}, "Cu_atom_farthest_off_a_site": {"height_A": 0.41, "neighbours_A": {"Cu": [2.42, 2.46, 2.49, 2.49, 2.51, 2.51, 2.52, 2.52, 2.56, 2.63, 2.63]}, "next_atom_beyond_those_A": 3.47, "Voronoi_volume_A3": 11.9, "from_the_nearest_Cu_site_A": 1.28}, "Ir_to_that_A": 5.08, "host_atoms_well_off_their_sites": 6, "over_the_lowest_form_eV": {"r²SCAN": 0.1}}, {"form": "E", "Ir": {"height_A": 0.05, "neighbours_A": {"Cu": [2.49, 2.53, 2.55, 2.56, 2.56, 2.56, 2.57, 2.57, 2.6, 2.64, 2.7, 2.91]}, "next_atom_beyond_those_A": 3.56, "Voronoi_volume_A3": 12.7, "from_the_nearest_Cu_site_A": 0.65, "Bader_charge_e": -0.62}, "Cu_atom_farthest_off_a_site": {"height_A": 1.11, "neighbours_A": {"Cu": [2.21, 2.22, 2.33, 2.33, 2.37, 2.49, 2.52, 2.63, 2.71], "Ir": [2.57]}, "next_atom_beyond_those_A": 3.35, "Voronoi_volume_A3": 10.8, "from_the_nearest_Cu_site_A": 1.6}, "Ir_to_that_A": 2.57, "host_atoms_well_off_their_sites": 4, "over_the_lowest_form_eV": {"r²SCAN": 0.16}}, {"form": "F", "Ir": {"height_A": 0.57, "neighbours_A": {"Cu": [2.31, 2.42, 2.42, 2.45, 2.45, 2.54, 2.54, 2.55, 2.78, 2.78, 2.87]}, "next_atom_beyond_those_A": 3.33, "Voronoi_volume_A3": 11.9, "from_the_nearest_Cu_site_A": 1.23, "Bader_charge_e": -0.68}, "host_atoms_well_off_their_sites": 1, "over_the_lowest_form_eV": {"r²SCAN": 0.88}}], "lowest_form_over_the_lowest_state_of_Ir_here_eV": {"r²SCAN": 1.24, "PBEsol": 1.32, "RPBE": 1.12}, "main_hops": [{"hop": 1, "between_forms": ["F", "C"], "atoms_that_move_A": [["Cu", 2.24], ["Ir", 1.89], ["Cu", 1.73], ["Cu", 1.07]], "Ir_at_the_top": {"height_A": 0.16, "neighbours_A": {"Cu": [2.32, 2.4, 2.43, 2.45, 2.47, 2.54, 2.62, 2.63, 2.63, 2.78]}, "next_atom_beyond_those_A": 3.03, "Voronoi_volume_A3": 12.1, "Bader_charge_e": -0.66}, "top_over_its_two_ends_eV": {"r²SCAN": [0.07, 0.87]}, "top_over_the_lowest_form_eV": {"r²SCAN": 0.95}}, {"hop": 2, "between_forms": ["one that isn't listed", "one that isn't listed"], "atoms_that_move_A": [["Cu", 2.26], ["Ir", 1.82], ["Cu", 1.81], ["Cu", 0.96], ["Cu", 0.94]], "Ir_at_the_top": {"height_A": 0.32, "neighbours_A": {"Cu": [2.41, 2.46, 2.48, 2.5, 2.52, 2.56, 2.57, 2.59, 2.64, 2.71, 2.77]}, "next_atom_beyond_those_A": 3.45, "Voronoi_volume_A3": 12.3, "Bader_charge_e": -0.67}, "top_over_the_lowest_form_eV": {"r²SCAN": 1.06}}, {"hop": 3, "between_forms": ["B", "one that isn't listed"], "atoms_that_move_A": [["Cu", 1.79], ["Ir", 1.65], ["Cu", 0.97], ["Cu", 0.8]], "Ir_at_the_top": {"height_A": 0.5, "neighbours_A": {"Cu": [2.37, 2.38, 2.41, 2.44, 2.45, 2.55, 2.58, 2.67, 2.69, 2.73]}, "next_atom_beyond_those_A": 3.34, "Voronoi_volume_A3": 12.3, "Bader_charge_e": -0.64}, "top_over_the_lowest_form_eV": {"r²SCAN": 1.11}}, {"hop": 4, "between_forms": ["E", "F"], "atoms_that_move_A": [["Cu", 2.35], ["Ir", 2.26], ["Cu", 1.21], ["Cu", 1.09], ["Cu", 0.84]], "Ir_at_the_top": {"height_A": 0.01, "neighbours_A": {"Cu": [2.29, 2.38, 2.43, 2.46, 2.51, 2.55, 2.61, 2.61, 2.83, 2.84]}, "next_atom_beyond_those_A": 3.07, "Voronoi_volume_A3": 12.5, "Bader_charge_e": -0.62}, "top_over_its_two_ends_eV": {"r²SCAN": [0.97, 0.25]}, "top_over_the_lowest_form_eV": {"r²SCAN": 1.13}}], "lowest_route_along_[1-10]": {"hops_in_a_repeat": 5, "repeat_A": {"[1-10]": 2.53, "[11-1]": 0.0}, "highest_hop": 1, "migration_barrier_eV": {"r²SCAN": 0.95, "PBEsol": 1.0, "RPBE": 0.75}}, "lowest_route_along_[11-1]": {"highest_hop": 4, "migration_barrier_eV": {"r²SCAN": 1.13, "PBEsol": 1.2, "RPBE": 0.92}}}], "result": {"in the perfect crystal": {"carried_in_r²SCAN_by": "Ir in place of Cu, with one Cu vacancy", "activation_energy_eV": {"r²SCAN": 2.64, "PBEsol": 2.73, "RPBE": 2.36}}, "along [1-10]": {"carried_in_r²SCAN_by": "Ir in place of Cu, with one Cu vacancy", "activation_energy_eV": {"r²SCAN": 1.47, "PBEsol": 1.56, "RPBE": 1.29}}, "along [11-1]": {"carried_in_r²SCAN_by": "Ir in place of Cu, with one Cu vacancy", "activation_energy_eV": {"r²SCAN": 1.89, "PBEsol": 1.97, "RPBE": 1.69}}, "segregation_energy_eV_negative_if_bound": {"r²SCAN": -0.08, "PBEsol": -0.09, "RPBE": -0.03}, "easiest_top_over_the_lowest_state_in_the_perfect_crystal_eV": {"r²SCAN": 1.38, "PBEsol": 1.47, "RPBE": 1.26}, "easiest_direction_less_the_perfect_crystal_eV": {"r²SCAN": -1.17, "PBEsol": -1.17, "RPBE": -1.06}, "agreement": "The methods agree on the sign. In r²SCAN, PBEsol and RPBE the activation energy is lower along the boundary. They span 0.11 eV, or 9% of the largest.", "with_the_segregation_energy_counted": {"about": "That difference plus the segregation energy is the change in the activation energy of the flux of Ir, while it's dilute and in equilibrium with the perfect crystal. A strongly bound one soon fills its sites, and then gains less.", "easiest_direction_less_the_perfect_crystal_eV": {"r²SCAN": -1.25, "PBEsol": -1.26, "RPBE": -1.09}, "agreement": "The methods agree on the sign. In r²SCAN, PBEsol and RPBE that flux has a lower activation energy along the boundary. They span 0.17 eV, or 13% of the largest."}, "log10_rates": {"about": "The common logarithm of (kT/h) exp(−E/kT), per second, with that activation energy as E. The prefactor is assumed, and entropies and correlation are left out, so it may be off by a few powers of ten.", "at_100_C": {"easiest direction": {"r²SCAN": -7.0, "PBEsol": -8.2, "RPBE": -4.5, "spread": 3.7}, "perfect crystal": {"r²SCAN": -22.8, "PBEsol": -24.0, "RPBE": -19.0, "spread": 5.0}}, "at_400_C": {"easiest direction": {"r²SCAN": 2.1, "PBEsol": 1.5, "RPBE": 3.5, "spread": 2.0}, "perfect crystal": {"r²SCAN": -6.6, "PBEsol": -7.3, "RPBE": -4.5, "spread": 2.8}}}}, "structures": {"of": "Ir in place of Cu, with one Cu vacancy, at the boundary, relaxed in r²SCAN", "cell_A": [[5.0567, 6.1932, 0.0], [-5.0567, 6.1932, 0.0], [0.0, 0.0, 42.5377]], "boundary_at_z_A": 21.27, "symbols": "Cu Cu Cu Cu Cu Cu Cu Cu Cu Cu Cu Cu Cu Cu Cu Cu Cu Cu Cu Cu Cu Cu Cu Cu Cu Cu Cu Cu Cu Cu Cu Cu Cu Cu Cu Cu Cu Cu Cu Cu Cu Cu Cu Cu Cu Cu Cu Cu Cu Cu Cu Cu Cu Cu Cu Cu Cu Cu Cu Cu Cu Cu Cu Cu Cu Cu Cu Cu Cu Cu Cu Cu Cu Cu Cu Cu Cu Cu Cu Cu Cu Cu Cu Cu Cu Cu Cu Cu Cu Cu Cu Cu Cu Cu Cu Cu Cu Cu Cu Cu Cu Cu Cu Cu Cu Cu Cu Cu Cu Cu Cu Cu Cu Cu Cu Cu Cu Cu Cu Cu Cu Cu Cu Cu Cu Cu Cu Cu Cu Cu Cu Cu Cu Cu Cu Cu Cu Cu Cu Cu Cu Cu Cu Cu Cu Cu Cu Cu Cu Cu Cu Cu Cu Cu Cu Cu Cu Cu Cu Cu Cu Cu Cu Cu Cu Cu Cu Cu Cu Cu Cu Cu Cu Cu Cu Cu Cu Cu Cu Cu Cu Cu Cu Cu Cu Cu Cu Cu Cu Cu Cu Cu Cu Cu Cu Cu Cu Cu Cu Cu Cu Cu Cu Cu Cu Cu Cu Cu Cu Cu Cu Cu Cu Cu Cu Cu Cu Cu Cu Cu Cu Cu Cu Cu Cu Cu Cu Cu Cu Cu Ir", "lowest_form_A": [[-1.26, 10.34, 0.87], [-2.53, 6.25, 0.92], [-2.53, 9.82, 40.98], [-1.26, 11.95, 41.42], [-1.26, 8.12, 42.4], [1.26, 4.15, 0.87], [0.0, 0.06, 0.92], [0.0, 3.63, 40.98], [1.26, 5.76, 41.42], [1.26, 1.93, 42.4], [1.26, 10.34, 0.87], [0.0, 6.25, 0.92], [0.0, 9.82, 40.98], [1.26, 11.95, 41.42], [1.26, 8.12, 42.4], [3.79, 10.34, 0.87], [2.53, 6.25, 0.92], [2.53, 9.82, 40.98], [3.79, 11.95, 41.42], [3.79, 8.12, 42.4], [-2.53, 8.52, 2.03], [-1.26, 6.57, 2.96], [-2.52, 10.68, 3.25], [-1.26, 8.71, 4.22], [-2.52, 6.65, 5.04], [-1.26, 10.78, 5.58], [-2.53, 8.74, 6.41], [-1.26, 6.67, 7.17], [-2.53, 10.8, 7.82], [-1.26, 8.75, 8.6], [-2.53, 6.68, 9.34], [-1.26, 10.81, 10.04], [-2.53, 8.75, 10.8], [-1.26, 6.68, 11.53], [-2.53, 10.81, 12.24], [-1.26, 8.75, 12.99], [-2.53, 6.69, 13.72], [-1.26, 10.82, 14.43], [-2.53, 8.75, 15.2], [-1.27, 6.69, 15.9], [-2.53, 10.82, 16.6], [-1.27, 8.76, 17.43], [-2.54, 6.71, 18.07], [-1.27, 10.82, 18.76], [-2.53, 8.8, 19.74], [-1.27, 6.67, 20.18], [-1.26, 10.53, 21.16], [-1.27, 8.29, 22.12], [-2.49, 12.38, 22.3], [-2.5, 10.14, 23.3], [-1.25, 9.91, 25.45], [-2.49, 11.93, 26.21], [-1.26, 7.8, 26.8], [-2.53, 9.85, 27.64], [-1.26, 11.91, 28.38], [-2.53, 7.78, 29.05], [-1.26, 9.84, 29.82], [-2.52, 11.91, 30.57], [-1.26, 7.78, 31.27], [-2.53, 9.84, 32.03], [-1.26, 11.91, 32.76], [-2.53, 7.78, 33.47], [-1.26, 9.85, 34.23], [-2.53, 11.91, 34.95], [-1.26, 7.79, 35.66], [-2.53, 9.85, 36.44], [-1.26, 11.91, 37.13], [-2.53, 7.79, 37.84], [-1.26, 9.86, 38.67], [-2.53, 11.91, 39.3], [-1.26, 7.8, 40.01], [0.0, 2.33, 2.03], [1.27, 0.38, 2.96], [0.0, 4.48, 3.25], [1.27, 2.52, 4.22], [0.0, 0.46, 5.04], [1.27, 4.59, 5.58], [0.0, 2.55, 6.41], [1.27, 0.48, 7.17], [0.0, 4.61, 7.82], [1.26, 2.55, 8.6], [0.0, 0.48, 9.34], [1.26, 4.62, 10.04], [0.0, 2.55, 10.8], [1.26, 0.49, 11.53], [0.0, 4.62, 12.24], [1.26, 2.56, 12.99], [-0.0, 0.49, 13.71], [1.26, 4.62, 14.42], [-0.0, 2.56, 15.2], [1.26, 0.5, 15.9], [-0.0, 4.62, 16.6], [1.26, 2.56, 17.43], [-0.0, 0.51, 18.07], [1.26, 4.63, 18.77], [0.0, 2.61, 19.75], [1.25, 0.47, 20.2], [1.28, 4.33, 21.16], [1.26, 2.08, 22.12], [0.01, 6.17, 22.22], [0.0, 3.85, 23.3], [1.25, 5.79, 24.23], [-0.07, 1.6, 24.48], [1.25, 3.68, 25.48], [0.0, 5.71, 26.3], [1.24, 1.59, 26.81], [-0.01, 3.64, 27.67], [1.27, 5.71, 28.4], [-0.0, 1.58, 29.07], [1.27, 3.64, 29.84], [0.0, 5.72, 30.57], [1.26, 1.58, 31.28], [0.0, 3.65, 32.03], [1.27, 5.72, 32.76], [0.0, 1.59, 33.48], [1.27, 3.65, 34.23], [0.0, 5.72, 34.95], [1.27, 1.59, 35.66], [0.0, 3.66, 36.44], [1.26, 5.72, 37.13], [0.0, 1.6, 37.84], [1.26, 3.66, 38.67], [0.0, 5.72, 39.3], [1.26, 1.6, 40.01], [0.0, 8.52, 2.03], [1.27, 6.57, 2.96], [0.0, 10.68, 3.25], [1.27, 8.71, 4.22], [0.0, 6.65, 5.04], [1.27, 10.78, 5.58], [0.0, 8.74, 6.41], [1.27, 6.67, 7.17], [0.0, 10.8, 7.82], [1.27, 8.75, 8.6], [0.0, 6.68, 9.34], [1.26, 10.81, 10.04], [0.0, 8.75, 10.8], [1.26, 6.68, 11.53], [0.0, 10.81, 12.24], [1.26, 8.75, 12.99], [-0.0, 6.69, 13.72], [1.26, 10.82, 14.43], [-0.0, 8.75, 15.2], [1.26, 6.7, 15.9], [-0.0, 10.82, 16.61], [1.26, 8.76, 17.43], [0.0, 6.7, 18.07], [1.26, 10.82, 18.77], [-0.0, 8.8, 19.75], [1.28, 6.67, 20.19], [1.25, 10.52, 21.17], [1.26, 8.27, 22.13], [-0.05, 12.36, 22.3], [-0.02, 10.09, 23.31], [1.25, 11.93, 24.23], [0.03, 7.89, 24.49], [1.26, 9.83, 25.48], [-0.04, 11.92, 26.22], [1.28, 7.77, 26.82], [0.0, 9.84, 27.64], [1.25, 11.91, 28.4], [0.0, 7.78, 29.04], [1.26, 9.84, 29.84], [-0.0, 11.91, 30.57], [1.26, 7.78, 31.28], [-0.0, 9.84, 32.03], [1.26, 11.91, 32.76], [-0.0, 7.78, 33.47], [1.26, 9.85, 34.23], [0.0, 11.91, 34.95], [1.26, 7.79, 35.66], [0.0, 9.85, 36.44], [1.26, 11.91, 37.13], [0.0, 7.79, 37.84], [1.27, 9.86, 38.67], [0.0, 11.91, 39.3], [1.27, 7.8, 40.01], [2.53, 8.52, 2.03], [3.8, 6.57, 2.96], [2.53, 10.68, 3.25], [3.8, 8.71, 4.22], [2.53, 6.65, 5.04], [3.8, 10.78, 5.58], [2.53, 8.74, 6.41], [3.8, 6.67, 7.17], [2.53, 10.8, 7.82], [3.79, 8.75, 8.6], [2.53, 6.68, 9.34], [3.79, 10.81, 10.04], [2.53, 8.75, 10.8], [3.79, 6.68, 11.52], [2.53, 10.81, 12.24], [3.79, 8.75, 12.99], [2.53, 6.69, 13.71], [3.79, 10.82, 14.43], [2.53, 8.75, 15.2], [3.79, 6.7, 15.9], [2.52, 10.82, 16.6], [3.79, 8.76, 17.43], [2.53, 6.71, 18.07], [3.79, 10.82, 18.76], [2.53, 8.8, 19.74], [3.79, 6.66, 20.2], [3.79, 10.52, 21.15], [3.79, 8.28, 22.1], [2.52, 12.36, 22.24], [2.53, 10.04, 23.3], [3.81, 11.95, 24.23], [2.55, 7.82, 24.48], [3.79, 9.82, 25.48], [2.52, 11.91, 26.29], [3.78, 7.78, 26.84], [2.53, 9.83, 27.66], [3.79, 11.91, 28.42], [2.53, 7.78, 29.08], [3.79, 9.84, 29.85], [2.52, 11.91, 30.58], [3.79, 7.78, 31.28], [2.52, 9.84, 32.03], [3.79, 11.91, 32.76], [2.53, 7.78, 33.48], [3.79, 9.85, 34.23], [2.53, 11.91, 34.95], [3.79, 7.79, 35.66], [2.53, 9.85, 36.44], [3.79, 11.91, 37.13], [2.53, 7.79, 37.84], [3.79, 9.86, 38.67], [2.53, 11.91, 39.3], [3.79, 7.8, 40.01], [-2.54, 7.89, 24.47]], "top_of_the_easiest_route_A": [[-1.26, 10.34, 0.87], [-2.53, 6.25, 0.92], [-2.53, 9.82, 40.98], [-1.26, 11.95, 41.42], [-1.26, 8.12, 42.4], [1.26, 4.15, 0.87], [0.0, 0.06, 0.92], [0.0, 3.63, 40.98], [1.26, 5.76, 41.42], [1.26, 1.93, 42.4], [1.26, 10.34, 0.87], [0.0, 6.25, 0.92], [0.0, 9.82, 40.98], [1.26, 11.95, 41.42], [1.26, 8.12, 42.4], [3.79, 10.34, 0.87], [2.53, 6.25, 0.92], [2.53, 9.82, 40.98], [3.79, 11.95, 41.42], [3.79, 8.12, 42.4], [-2.53, 8.52, 2.03], [-1.26, 6.56, 2.96], [-2.52, 10.67, 3.25], [-1.26, 8.7, 4.22], [-2.53, 6.64, 5.03], [-1.26, 10.76, 5.57], [-2.53, 8.72, 6.4], [-1.26, 6.65, 7.16], [-2.53, 10.78, 7.82], [-1.26, 8.72, 8.59], [-2.53, 6.65, 9.33], [-1.26, 10.78, 10.03], [-2.53, 8.71, 10.78], [-1.27, 6.65, 11.5], [-2.53, 10.78, 12.22], [-1.27, 8.71, 12.97], [-2.53, 6.65, 13.68], [-1.27, 10.78, 14.42], [-2.54, 8.7, 15.16], [-1.27, 6.64, 15.86], [-2.56, 10.76, 16.58], [-1.27, 8.69, 17.34], [-2.5, 6.62, 18.05], [1.14, 4.56, 18.73], [-2.6, 8.79, 19.54], [-1.27, 6.95, 20.22], [-1.27, 8.05, 22.5], [-2.55, 12.25, 22.13], [-2.58, 10.02, 23.34], [-1.27, 12.01, 24.17], [-2.55, 7.91, 24.69], [-1.27, 9.92, 25.51], [-2.54, 11.99, 26.26], [-1.27, 7.86, 26.92], [-2.54, 9.91, 27.68], [-1.27, 11.98, 28.41], [-2.54, 7.84, 29.11], [-1.27, 9.9, 29.86], [-2.53, 11.96, 30.59], [-1.27, 7.83, 31.31], [-2.53, 9.89, 32.05], [-1.27, 11.95, 32.78], [-2.53, 7.82, 33.49], [-1.27, 9.88, 34.25], [-2.53, 11.94, 34.96], [-1.26, 7.82, 35.68], [-2.53, 9.88, 36.45], [-1.26, 11.93, 37.14], [-2.53, 7.81, 37.85], [-1.26, 9.87, 38.68], [-2.53, 11.92, 39.31], [-1.26, 7.8, 40.01], [0.0, 2.32, 2.03], [1.27, 0.37, 2.96], [0.0, 4.48, 3.25], [1.27, 2.5, 4.22], [0.0, 0.44, 5.03], [1.27, 4.57, 5.57], [0.0, 2.53, 6.4], [1.26, 0.45, 7.16], [0.0, 4.58, 7.81], [1.26, 2.52, 8.59], [-0.0, 0.46, 9.33], [1.26, 4.58, 10.02], [-0.0, 2.52, 10.78], [1.26, 0.46, 11.51], [-0.0, 4.58, 12.22], [1.25, 2.52, 12.97], [-0.0, 0.45, 13.7], [1.25, 4.58, 14.4], [-0.02, 2.51, 15.19], [1.27, 0.44, 15.87], [-0.03, 4.58, 16.59], [1.24, 2.5, 17.36], [0.01, 0.45, 18.03], [-0.02, 2.45, 19.72], [1.3, 0.39, 20.14], [1.19, 4.12, 21.11], [1.28, 1.92, 22.24], [-0.05, 5.94, 22.06], [-0.04, 3.81, 23.29], [1.23, 5.84, 24.15], [-0.02, 1.71, 24.55], [1.24, 3.73, 25.5], [-0.01, 5.8, 26.28], [1.24, 1.67, 26.89], [-0.01, 3.71, 27.68], [1.26, 5.78, 28.42], [-0.01, 1.65, 29.1], [1.26, 3.71, 29.86], [-0.0, 5.77, 30.6], [1.26, 1.64, 31.3], [-0.0, 3.7, 32.06], [1.26, 5.76, 32.78], [-0.0, 1.63, 33.49], [1.26, 3.69, 34.25], [-0.0, 5.75, 34.97], [1.26, 1.62, 35.68], [-0.0, 3.68, 36.45], [1.26, 5.74, 37.14], [0.0, 1.62, 37.85], [1.27, 3.67, 38.68], [0.0, 5.72, 39.31], [1.27, 1.61, 40.01], [0.0, 8.52, 2.03], [1.27, 6.56, 2.96], [0.0, 10.67, 3.25], [1.27, 8.7, 4.22], [0.0, 6.64, 5.03], [1.27, 10.76, 5.57], [0.0, 8.72, 6.4], [1.27, 6.65, 7.16], [0.0, 10.78, 7.82], [1.26, 8.72, 8.59], [0.0, 6.65, 9.33], [1.26, 10.78, 10.02], [0.0, 8.71, 10.78], [1.27, 6.65, 11.51], [-0.0, 10.78, 12.22], [1.27, 8.71, 12.97], [-0.0, 6.65, 13.68], [1.27, 10.77, 14.4], [0.0, 8.71, 15.16], [1.25, 6.64, 15.87], [0.02, 10.76, 16.58], [1.28, 8.69, 17.36], [-0.04, 6.62, 18.05], [-1.27, 10.76, 18.68], [0.05, 8.79, 19.54], [1.22, 6.58, 20.13], [1.32, 10.32, 21.11], [1.23, 8.11, 22.24], [0.0, 12.25, 22.12], [0.03, 10.02, 23.34], [1.28, 12.03, 24.15], [0.01, 7.91, 24.69], [1.27, 9.93, 25.5], [0.0, 11.99, 26.26], [1.27, 7.86, 26.89], [-0.0, 9.91, 27.68], [1.26, 11.98, 28.42], [-0.0, 7.84, 29.11], [1.26, 9.9, 29.86], [-0.01, 11.96, 30.59], [1.26, 7.83, 31.3], [-0.0, 9.89, 32.05], [1.26, 11.95, 32.78], [-0.0, 7.82, 33.49], [1.26, 9.88, 34.25], [-0.0, 11.94, 34.96], [1.26, 7.82, 35.68], [-0.0, 9.88, 36.45], [1.26, 11.93, 37.14], [0.0, 7.81, 37.85], [1.26, 9.87, 38.68], [0.0, 11.92, 39.31], [1.27, 7.8, 40.01], [2.53, 8.52, 2.03], [3.8, 6.56, 2.96], [2.53, 10.67, 3.25], [3.8, 8.7, 4.22], [2.53, 6.64, 5.03], [3.8, 10.76, 5.57], [2.53, 8.72, 6.4], [3.79, 6.65, 7.16], [2.53, 10.78, 7.81], [3.79, 8.72, 8.59], [2.53, 6.65, 9.33], [3.79, 10.78, 10.02], [2.53, 8.71, 10.78], [3.79, 6.65, 11.51], [2.53, 10.78, 12.22], [3.79, 8.71, 12.98], [2.52, 6.65, 13.7], [3.79, 10.77, 14.4], [2.54, 8.71, 15.19], [3.79, 6.66, 15.9], [2.55, 10.77, 16.59], [3.79, 8.79, 17.51], [2.51, 6.64, 18.03], [1.38, 10.75, 18.73], [2.53, 8.65, 19.72], [3.79, 6.53, 20.13], [3.79, 10.8, 19.83], [3.78, 8.26, 22.01], [2.57, 12.13, 22.06], [2.54, 10.0, 23.29], [3.78, 12.05, 24.16], [2.52, 7.9, 24.55], [3.78, 9.92, 25.48], [2.52, 11.99, 26.28], [3.78, 7.86, 26.85], [2.53, 9.91, 27.68], [3.79, 11.97, 28.43], [2.53, 7.84, 29.1], [3.79, 9.9, 29.87], [2.52, 11.96, 30.6], [3.79, 7.83, 31.3], [2.52, 9.89, 32.06], [3.79, 11.95, 32.78], [2.53, 7.82, 33.49], [3.79, 9.88, 34.25], [2.53, 11.94, 34.97], [3.79, 7.82, 35.68], [2.53, 9.88, 36.45], [3.79, 11.93, 37.14], [2.53, 7.81, 37.85], [3.79, 9.87, 38.68], [2.53, 11.92, 39.31], [3.8, 7.8, 40.01], [-1.27, 10.26, 21.16]]}, "notes_on_the_results": {"doubts": ["For Ir as an interstitial, or on a site beside an interstitial Cu atom, at the boundary: at its highest point along [11-1] the two sides have sheared by 0.4 Å, which one defect couldn't do to a wide boundary, so that barrier may depend on the cell's width.", "For Ir as an interstitial, or on a site beside an interstitial Cu atom, at the boundary: its highest hop along [1-10] moves 4 atoms at once, by 6.9 Å in all, in a cell only 8.0 Å wide, so its barrier may depend on that width.", "For Ir as an interstitial, or on a site beside an interstitial Cu atom, at the boundary: its highest hop along [11-1] moves 5 atoms at once, by 7.8 Å in all, in a cell only 8.0 Å wide, so its barrier may depend on that width."]}, "run_times": ["search for forms and paths on the learned potential PET-MAD, 26 runs (107 to 233 atoms): 1 to 4,444 s each on 8 vCPUs (AMD EPYC, AMD EPYC 9755, Intel Xeon).", "search for forms and paths on the learned potential PET-MAD, 3 runs (231 to 233 atoms): 76 to 22,137 s each on 16 vCPUs (AMD EPYC 9755, Intel Xeon 6975P-C).", "force constants on the learned potential PET-MAD, from which DFT's optimiser starts, 43 runs (231 to 233 atoms): 84 to 493 s each on 8 vCPUs (AMD EPYC 9755).", "r²SCAN relaxations of forms, paths and saddles in the DFT code, 51 runs (231 to 233 atoms): 20 to 150 s each on one H100.", "r²SCAN single point, with a search for lower electronic states, in the DFT code, 33 runs (107 to 233 atoms): 41 to 214 s each on one H100.", "PBEsol stresses of the perfect crystal, for its lattice, in the DFT code (1 atoms): 4 s on 16 vCPUs (AMD EPYC).", "PBEsol single point, with a search for lower electronic states, in the DFT code, 12 runs (231 to 233 atoms): 47 to 69 s each on one H100.", "RPBE stresses of the perfect crystal, for its lattice, in the DFT code (1 atoms): 5 s on 16 vCPUs (AMD EPYC).", "RPBE single point, with a search for lower electronic states, in the DFT code, 12 runs (231 to 233 atoms): 49 to 68 s each on one H100.", "PBEsol single point, with a search for lower electronic states, in the DFT code (232 atoms): 45 s on one H200.", "RPBE single point, with a search for lower electronic states, in the DFT code (232 atoms): 41 s on one H200.", "r²SCAN relaxations of forms, paths and saddles in the DFT code, 7 runs (107 to 108 atoms): 283 to 563 s each on 8 vCPUs (AMD EPYC 9755).", "PBEsol single point, with a search for lower electronic states, in the DFT code, 5 runs (107 to 108 atoms): 311 to 838 s each on 8 vCPUs (AMD EPYC, AMD EPYC 9755).", "RPBE single point, with a search for lower electronic states, in the DFT code, 5 runs (107 to 108 atoms): 339 to 964 s each on 8 vCPUs (AMD EPYC, AMD EPYC 9755).", "r²SCAN single point, with a search for lower electronic states, in the DFT code (108 atoms): 474 s on 16 vCPUs (AMD EPYC)."]}